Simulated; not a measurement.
{"formula": "K4Mo2O6S2·3H2O", "space_group": "C2/c", "property": "spin–orbit splittings at the band edges", "method": {"name": "r²SCAN with spin–orbit coupling", "program": "dft", "known_error": "In our tests on 11 semiconductors with no atom heavier than tellurium, r²SCAN's split-off energies were typically 5% under the measured ones (in Carrier and Wei, arXiv:cond-mat/0403409), while its gaps are usually too narrow, and its spin splittings have had only one test against measurement (Sakano et al., arXiv:1205.3005)."}, "notes": ["The bands, and so the gap, were made self-consistent with spin–orbit coupling, with no atom moved.", "The crystal has an inversion, which with time reversal keeps every level twofold, so no band's spins are split.", "Coordinates of k are in the reciprocal axes of the conventional cell.", "The remaining notes are on the crystal's structure and ground state.", "In a wide-gap oxide of Ti, V, Nb, Ta, Mo or W, the gap in r²SCAN is typically 0 to 15% below the measured edge of absorption, by our tests."], "structure": {"cell": {"a": 9.867, "b": 8.356, "c": 18.492, "beta": 99.34}, "sites": [["K", "8f", 0.0677, 0.1944, 0.0611], ["K", "8f", 0.2067, 0.0134, 0.7861], ["Mo", "8f", 0.0757, 0.3842, 0.8794], ["O", "4e", 0, 0.2097, 0.25], ["O", "8f", 0.0201, 0.4425, 0.1493], ["O", "8f", 0.1627, 0.4097, 0.9693], ["O", "8f", 0.1949, 0.1148, 0.4286], ["O", "8f", 0.1993, 0.3431, 0.8241], ["H", "8f", 0.0042, 0.2844, 0.2096], ["H", "8f", 0.2378, 0.304, 0.5789], ["H", "8f", 0.2455, 0.0446, 0.4659], ["S", "8f", 0.0647, 0.1728, 0.6235]], "relaxed_in": "r²SCAN", "starting_structure": "a calculated one from the Materials Project"}, "values": {"r²SCAN_gap_without_the_coupling_eV": 3.59, "r²SCAN_gap_with_the_coupling_eV": 3.58, "valence_top_at": "Γ", "conduction_bottom_at": "zone-boundary point k = (0.5, 0.5, 0)", "valence_spin_splitting_meV": 0, "valence_spin_splitting_coefficient_α_eV_Å": 0, "conduction_spin_splitting_meV": 0, "conduction_spin_splitting_coefficient_α_eV_Å": 0}, "ground_state": {"method": "r²SCAN", "program": "dft", "energy_above_hull_meV_per_atom": 0, "magnetic_order": "none"}, "notes_on_the_results": {"notes": ["Without the coupling, neither edge is a threefold level that lies clear of the other bands, so no split-off energy is given."]}, "run_times": {"this_property": ["r²SCAN+SOC single point with band energies (46 atoms, 15 k-points, with a search for the band edges over many further k-points): 36 s on 16 vCPUs (AMD EPYC)."]}}